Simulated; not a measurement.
{"formula": "KMnF3", "space_group": "I4/mcm", "property": "magnetocrystalline anisotropy and orbital moments", "method": {"name": "r²SCAN with spin–orbit coupling, in the projected form, by second variation, without the spins' canting", "program": "dft", "known_error": "On insulators with first-row d³ or high-spin d⁵ ions in our tests, it missed the measured anisotropy by up to 0.35 meV per magnetic atom. On eight of those in the DFT code, second variation missed by up to 0.13 meV, which was half of that crystal's measured value, and gave the wrong sign for one with a tiny anisotropy. r²SCAN has no unique form for spins that can tilt. On 60 random magnets with small cells, in the DFT code but with older PAW data and coarser k-meshes, the spin–orbit part in its multicollinear form, which we trust less, differed from the projected form's by a median of 21%, and had the other sign for 6."}, "notes": ["Spin–orbit coupling is added to the collinear state by second variation. In r²SCAN the spin moments within atomic spheres are Mn ±4.21 μB. This calculation leaves out the U, so its moments and gap differ from the ground state's. Without spin–orbit coupling, and on a rough k-mesh, the gap is about 3.4 eV.", "The anisotropy is for 0 K, and includes the dipolar energy. We haven't tested the orbital moments against measurements.", "The remaining notes are on the crystal's structure and ground state.", "In our tests on five chlorides and bromides, the gap in r²SCAN with a U was up to 1.5 eV too narrow. We have tested no fluoride, whose gap may be several eV too narrow.", "r²SCAN+U can choose the wrong magnetic order, or give one to a crystal that really has none."], "caution": "Some of these results are doubtful; see the notes after them.", "values": {"anisotropy_constant_MJ_per_m3": 0.0017, "anisotropy_energy_meV_per_magnetic_atom": 0.0008, "easy_axis": "c", "direction_is_clear_of_the_known_error": false, "orbital_moments_μB": {"spins along c": {"Mn": 0.002}, "spins along a": {"Mn": 0.002}}}, "structure": {"cell": {"a": 5.883, "c": 8.43}, "sites": [["K", "4b", 0, 0.5, 0.25], ["Mn", "4c", 0, 0, 0], ["F", "4a", 0, 0, 0.25], ["F", "8h", 0.2143, 0.7143, 0]], "relaxed_in": "r²SCAN+U (U = 1.7 eV on Mn)", "starting_structure": "a calculated one from the Materials Project"}, "measured": ["The measured direction of the moments is along c, at 85 K, by neutron diffraction, on a powder (Knight et al., Journal of Alloys and Compounds, 2020).", "A measured direction is that of the real order, which may not be the calculated one, and can change with temperature."], "ground_state": {"method": "r²SCAN+U", "program": "dft", "energy_above_hull_meV_per_atom": 0, "magnetic_order": "antiferromagnetic"}, "notes_on_the_results": {"notes": ["In the calculated order, spins are opposed in all of the Mn–Mn pairs at 4.16 Å and in all at 4.22 Å. The real crystal's pattern can be another.", "The easy axis comes out as c. Spins at right angles to it, along a, cost 0.0008 meV per magnetic atom more, so K = 0.0017 MJ/m³. K is less than semilocal functionals usually miss by in an insulator, so which direction is easier isn't settled.", "In meV per magnetic atom, the energy along a less that along c is made of −0.0009 from spin–orbit coupling in second variation and +0.0017 from the dipolar fields between the atoms (without a sample's shape). Half the change in each element's spin–orbit energy is K +0.0000, Mn −0.0012, F +0.0002. That splits what two elements cause together equally between them, and would add up to the first part if second order were exact.", "Orbital moments are means over a site's atoms, projected on orthogonalised (Löwdin) atomic orbitals, in second variation, and positive where parallel to the atom's spin.", "The dipolar part is summed over the spin density of the run without spin–orbit coupling. It leaves out each atom's field on itself, taking an atom to be all the points that lie nearest to it. With touching spheres as the atoms, it would be +0.0022 meV per magnetic atom, in place of +0.0017.", "In its projected form, r²SCAN sees the spin density only along the direction that is being tested, so a tilt of the spins away from that direction has no exchange field. Symmetry lets the spins cant when they lie along some of these directions. The projected form leaves out the energy of that canting, which can exceed the whole anisotropy, and reverse its sign. Second variation in the multicollinear form, which includes canting but can also give an ion a false anisotropy, above all one of spin ½, would make the whole energy along a less that along c +0.0000 meV per magnetic atom, in place of +0.0008.", "The finest k-mesh has 256 points, with a smearing of 0.05 eV. The directions are compared by their free energies at that smearing. The PAW data and the cutoff, of 627 eV, are the defaults of the DFT code.", "The remaining notes are on the crystal's structure and ground state.", "The crystal's relaxation began in space group P4/mbm with 20 atoms in the primitive cell, and ended within 0.03 Å of the higher symmetry of space group I4/mcm."]}, "run_times": {"this_property": ["r²SCAN single point (20 atoms, 32 k-points, spin-polarised): 15 s on 4 vCPUs (Intel Xeon).", "NumPy and SciPy, dipolar sum over the spin density: 13 s on 4 vCPUs (Intel Xeon).", "r²SCAN single point with force-theorem magnetic anisotropy, continued from the converged state, 3 runs (20 atoms, 32 k-points, spin-polarised): from 64 s to 3.3 min (256-point k-mesh for the non-self-consistent bands) on 4 vCPUs (Intel Xeon), summing to 7.0 min.", "Together these used 30 vCPU-minutes."]}}